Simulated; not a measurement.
{"formula": "C3H10CdNO7P", "space_group": "Cc", "property": "refractive index and optical absorption", "method": {"name": "r²SCAN+rVV10 by independent particles, moved to HSE06's gap, without excitons, local fields, phonons or spin–orbit coupling", "program": "dft", "known_error": "In our tests on 54 crystals with direct gaps over 1.2 eV, it missed the refractive index measured below the gap by 3% on average, while Abbe numbers were about a quarter too high, and absorption near the edge was often only half the measured."}, "notes": ["The onsets share the error of HSE06's gap. In our tests on 19 crystals other than halides to which it gave over 6 eV, HSE06 missed the measured gap, mostly an edge of absorption, by 0.65 eV on average, and was usually too narrow.", "The remaining notes are on the crystal's structure and ground state.", "The gap in r²SCAN+rVV10 is typically 20 to 30% too narrow, by our tests."], "structure": {"cell": {"a": 9.737, "b": 4.888, "c": 16.688, "beta": 93.57}, "sites": [["N", "4a", 0.0018, 0.2054, -0.0004], ["H", "4a", 0.021, 0.06, 0.0445], ["H", "4a", 0.0632, 0.0038, 0.896], ["H", "4a", 0.0663, 0.2878, 0.2208], ["H", "4a", 0.0991, 0.4736, 0.4414], ["H", "4a", 0.2108, 0.2722, 0.9862], ["H", "4a", 0.1966, 0.3401, 0.7551], ["H", "4a", 0.2354, 0.0965, 0.8135], ["H", "4a", 0.4131, 0.3706, 0.9355], ["H", "4a", 0.4136, 0.193, 0.515], ["H", "4a", 0.4518, 0.3655, 0.7679], ["Cd", "4a", 0.3397, 0.0799, 0.1785], ["C", "4a", 0.1198, 0.3973, 0.9942], ["C", "4a", 0.378, 0.265, 0.3656], ["C", "4a", 0.468, 0.4407, 0.423], ["P", "4a", 0.1415, 0.3989, 0.5859], ["O", "4a", 0.0008, 0.2671, 0.5964], ["O", "4a", 0.1793, 0.395, 0.1522], ["O", "4a", 0.1849, 0.1447, 0.7622], ["O", "4a", 0.2528, 0.1883, 0.5726], ["O", "4a", 0.3267, 0.052, 0.3922], ["O", "4a", 0.3599, 0.3579, 0.2951], ["O", "4a", 0.4883, 0.1843, 0.7542]], "relaxed_in": "r²SCAN+rVV10", "starting_structure": "a measured one from the Crystallography Open Database"}, "values": {"refractive_index_at_long_wavelengths": 1.63, "electronic_permittivity": 2.64, "refractive_index_at_589_nm": 1.64, "refractive_index_at_589_nm_by_polarisation": {"along a": 1.62, "along b": 1.65, "perpendicular to the ab plane": 1.66}, "birefringence_at_long_wavelengths": 0.037, "birefringence_at_589_nm": 0.04, "abbe_number": 65, "onset_of_direct_absorption_at_1_per_μm_eV": 6.74, "onset_above_band_gap_eV": 0.23, "onset_of_direct_absorption_at_10_per_μm_eV": 7.09, "direct_absorption_at_589_nm_per_μm": 0, "efficiency_of_an_ideal_solar_cell_0.5_μm_thick_by_direct_absorption_percent": 0.0}, "ground_state": {"method": "r²SCAN+rVV10", "program": "dft", "energy_above_hull_meV_per_atom": 112, "magnetic_order": "none"}, "notes_on_the_results": {"notes": ["Every transition is moved up by 1.27 eV, which makes the least direct gap 6.63 eV, as in HSE06. The band gap in HSE06 is 6.50 eV, and without phonons nothing is absorbed between the two.", "The transition across r²SCAN+rVV10's least direct gap, at Γ, is weak: its Kane energy 2|p|²/m is 0.05 eV, as a mean over polarisations. The first transition at that point whose mean Kane energy is 1 eV or more lies 0.67 eV higher.", "Some polarisation reaches 1 per μm at 6.71 eV, and at 6.91 eV all of them do, a spread of 0.21 eV. The first polarisation lies at 34° from c and the last at 26° from a, 86° apart.", "Up to 14 eV, the mean ε₂, smoothed, has peaks of 1.7 at 8.0 eV and 2.1 at 10.3 eV."]}, "run_times": {"this_property": ["HSE06 single point with band energies (46 atoms, 15 k-points, bands at 6 k-points): 55 s on 16 vCPUs (AMD EPYC).", "r²SCAN+rVV10 single point with independent-particle optics, 2 runs (46 atoms, 48 k-points): 36 s (1 k-point for the optics, 72 empty bands) and 9.1 min (103 empty bands) on 16 vCPUs (AMD EPYC).", "Together these used 2.8 vCPU-hours."]}}